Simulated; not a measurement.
{"formula": "CaEu2OsO6", "space_group": "P2_1/c", "property": "band gap", "method": {"name": "HSE06, without phonons or spin–orbit coupling", "program": "dft", "known_error": "In our one test on a magnet of a 4d or 5d metal HSE06's gap was about 2 eV wider than the measured one, and in 44 magnetic insulators of 3d metals it missed by 0.7 eV on average."}, "notes": ["HSE06's band edges were sought on its k-mesh, at points where the ground state's bands lie at or near their edges, and where its own levels pointed to a narrower gap. So a place that symmetry doesn't fix is usually taken from those bands, and is only rough.", "HSE06 with spin–orbit coupling isn't set up here for magnets.", "Spin–orbit coupling, which is left out, splits a partly filled f shell, and may change this gap markedly.", "Coordinates of k are in the reciprocal axes of the conventional cell.", "The remaining notes are on the crystal's structure and ground state.", "r²SCAN can make the volume of a compound of divalent Eu 5% too small. It also binds trivalent Eu too weakly, by about 0.6 eV for each Eu atom beyond its usual error, in our test against measurement.", "The magnetic orders were compared without spin–orbit coupling, which is strong on Os, and can change which is lowest.", "r²SCAN can give a metal moments that are too large, or that the real one lacks, and can choose the wrong order."], "caution": "Some of these results are doubtful; see the notes after them.", "structure": {"cell": {"a": 5.603, "b": 5.896, "c": 9.829, "beta": 124.87}, "sites": [["Ca", "2a", 0, 0, 0], ["Eu", "4e", 0.2624, 0.0604, 0.7471], ["Os", "2d", 0.5, 0, 0.5], ["O", "4e", 0.1592, 0.0461, 0.2696], ["O", "4e", 0.262, 0.6786, 0.0502], ["O", "4e", 0.3917, 0.2187, 0.0633]], "relaxed_in": "r²SCAN", "starting_structure": "a guess, made by putting other elements into another crystal's structure, and relaxing or resizing it with learned potentials"}, "values": {"band_gap_eV": 0.16, "gap_type": "direct", "valence_top_at": "near k = (0.28, 0.41, −0.03)", "conduction_bottom_at": "near k = (0.28, 0.41, −0.03)", "least_direct_gap_eV": 0.16, "band_gap_with_spin_orbit_eV": null}, "ground_state": {"method": "r²SCAN", "program": "dft", "energy_above_hull_meV_per_atom": 0, "band_gap_eV": 0.0, "band_gap_with_spin_orbit_eV": 0.0, "magnetic_order": "ferrimagnetic", "kind_of_order_is_decided_in_this_method": false}, "notes_on_the_results": {"notes": ["Both edges belong to the majority spin.", "HSE06 can hold up moments and open a false gap in a compound of a 4d or 5d metal that is really a metal, as many ruthenates and molybdates are.", "The remaining notes are on the crystal's structure and ground state.", "Its Eu has a moment of about 6 μB, which marks it as trivalent, or nearly so. The real trivalent ion has no moment in its ground state, since its orbital moment, which is left out here, cancels its spin. r²SCAN also puts its one empty majority-spin 4f level at or just above the Fermi level, which closes any real gap or makes it far too narrow.", "The magnetic order is undecided, since the lowest states are too close to rank with confidence.", "r²SCAN puts europium's filled 4f states too high, which often closes a gap, and then makes its magnetic order unreliable. In that functional the crystal's electrons nearly fill whole bands, so the real one may well be a semiconductor."]}, "run_times": {"this_property": ["HSE06 single point with band energies, 7 runs (20 atoms, 60 k-points, spin-polarised): from 56 min (bands at 5 k-points) to 1.8 h (bands at 14 k-points) on 16 vCPUs, summing to 9.4 h.", "PBEsol+U single point, 6 runs (20 atoms, 12 k-points, spin-polarised): 39 to 63 s each on 4 vCPUs (Intel Xeon), summing to 4.5 min.", "PBEsol+U search for the lowest filling of the orbitals (20 atoms, 12 k-points, spin-polarised, light settings): 13 min on 4 vCPUs (Intel Xeon).", "Together these used 151 vCPU-hours."]}}